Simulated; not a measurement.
{"formula": "HfVTe4", "space_group": "P2/m", "property": "relaxed structure and formation energy", "method": {"name": "r²SCAN+rVV10", "program": "dft", "known_error": "On layered crystals in our tests, it missed measured formation enthalpies by 0.08 eV per atom and volumes by 1.9% on average. Its competing phases and elements may have used any of our builds. Put on one zero, their energies agreed within 0.13 meV per atom in nine of ten, but about one magnetic run in fifty ended in another state."}, "notes": ["A learned potential took the relaxation's first steps, and DFT finished it. No distortion of lower symmetry was looked for, except any that an order of spins or orbitals brings, so the crystal may be unstable against one.", "The values with spin–orbit coupling rest on a further run, with no atom moved and the spins started along c. All the others leave it out.", "The hull is built from a list of measured and predicted phases of these elements, in the same method. Most of those were relaxed by a learned potential and then loosely by DFT, which in a few left the potential's cell as it was.", "In our tests the cohesive energies of 22 transition metals missed by 0.4 eV per atom on average, and a compound carries its elements' errors in proportion.", "The states at the Fermi level are averaged over about 0.1 eV.", "A label such as Te1 counts that element's sites, in the structure's order.", "The formation energy is relative to hcp Hf, bcc V and trigonal Te.", "Our list of phases has no other structure of this formula, so none was compared.", "r²SCAN+rVV10 can give a metal moments that are too large, or that the real one lacks, and can choose the wrong order."], "values": {"formation_energy_eV_per_atom": -0.698, "energy_above_hull_meV_per_atom": 66, "cohesive_energy_eV_per_atom": 4.3, "band_gap_eV": 0.0, "states_at_fermi_level_per_eV_per_atom": 0.34, "unenhanced_sommerfeld_coefficient_mJ_per_K2_per_mol_of_atoms": 0.8, "density_g_per_cm3": 7.27, "volume_Å3_per_atom": 28.15, "magnetic_order": "ferromagnetic", "kind_of_order_is_decided_in_this_method": true, "net_moment_μB_per_formula_unit": 1.51, "formation_energy_with_spin_orbit_eV_per_atom": -0.701, "band_gap_with_spin_orbit_eV": 0.0, "states_at_fermi_level_with_spin_orbit_per_eV_per_atom": 0.34, "dimensions_of_bonding": 2, "is_polar": false, "nearest_neighbours_Å": {"V–Te": 2.75, "Hf–Te": 2.85}, "neighbours": {"Hf": "6 Te at 2.85 Å [HfTe₆ octahedron, angles 84 to 96°]", "V": "6 Te (4 at 2.75 and 2 at 2.80 Å) [VTe₆ octahedron, angles 85 to 95°]", "Te1": "2 V at 2.75 Å and 1 Hf at 2.85 Å", "Te2": "1 V at 2.80 Å and 2 Hf at 2.85 Å"}, "shortest_distances_of_other_pairs_Å": {"Hf–Hf": 3.81, "V–V": 3.81, "Hf–V": 3.84}, "lowest_mixture_of_other_formulas": [{"formula": "HfTe2", "space_group": "P-3m1", "share_of_atoms": 0.5, "formation_energy_eV_per_atom": -0.981, "structure_is_from": "the Materials Project"}, {"formula": "VTe2", "space_group": "Pa-3", "share_of_atoms": 0.5, "formation_energy_eV_per_atom": -0.547, "structure_is_by_analogy": true}], "energy_above_that_mixture_meV_per_atom": 66}, "structure": {"cell": {"a": 6.67, "b": 3.813, "c": 6.641, "beta": 90.1}, "sites": [["Hf", "1a", 0, 0, 0], ["V", "1e", 0.5, 0.5, 0], ["Te", "2m", 0.3444, 0, 0.7459], ["Te", "2n", 0.1754, 0.5, 0.2656]], "relaxed_in": "r²SCAN+rVV10", "before_relaxation": {"source": "a calculated one, made by putting other elements into a structure from the Materials Project or the Crystallography Open Database and relaxing it with the learned potential PET-OMat", "space_group": "P2/m", "cell": {"a": 6.613, "b": 3.799, "c": 7.176, "beta": 90.41}, "sites": [["Hf", "1a", 0, 0, 0], ["V", "1e", 0.5, 0.5, 0], ["Te", "2m", 0.3443, 0, 0.7613], ["Te", "2n", 0.1795, 0.5, 0.2498]]}}, "notes_on_the_results": {"notes": ["Through its 6 Te, Hf shares edges with 2 Hf and 4 V. Through its 6 Te, V shares edges with 4 Hf and 2 V.", "The strongest bonds, judged by their lengths, form layers, and the shortest contact between those is Te–Te at 3.87 Å."]}, "run_times": {"relaxation_and_ground_state": ["r²SCAN+rVV10 single point (6 atoms, 48 k-points, spin-polarised): 8 s on 4 vCPUs (AMD EPYC 9R45).", "r²SCAN+rVV10 relaxation (6 atoms, 216 k-points, spin-polarised, 8 steps): 41 s on 16 vCPUs (Intel Xeon).", "r²SCAN+rVV10 relaxation (6 atoms, 216 k-points, spin-polarised, 2 steps): 21 s on 4 vCPUs (Intel Xeon 6975P-C).", "r²SCAN+rVV10 relaxation (6 atoms, 512 k-points, spin-polarised, 5 steps): 5 s on one H100 GPU.", "r²SCAN+rVV10 single point, 3 runs (6 atoms, light settings): from 9 s (180 k-points) to 20 s (192 k-points, spin-polarised) on 4 vCPUs (AMD EPYC), summing to 47 s.", "r²SCAN+rVV10 single point, 13 runs (spin-polarised, light settings): from 8 s (6 atoms, 192 k-points) to 31 s (24 atoms, 48 k-points) on 16 vCPUs (AMD EPYC), summing to 3.3 min.", "r²SCAN+rVV10 relaxation, 2 runs (spin-polarised): 38 s (12 atoms, 256 k-points, 5 steps) and 84 s (24 atoms, 128 k-points, 4 steps) on 16 vCPUs (AMD EPYC).", "r²SCAN+rVV10 single point with band energies (6 atoms, 512 k-points, bands at 361 k-points, spin-polarised): 4 s on one H100 GPU.", "r²SCAN+rVV10 single point with density of states (6 atoms, 108 k-points, 864-point k-mesh for the density of states, spin-polarised): 27 s on 4 vCPUs (Intel Xeon 6975P-C).", "r²SCAN+rVV10+SOC single point with density of states (6 atoms, 108 k-points, 864-point k-mesh for the density of states): 87 s on 16 vCPUs (AMD EPYC).", "Together these used 2.1 vCPU-hours and 9 s of an H100."]}}